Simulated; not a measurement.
{"formula": "GeS", "space_group": "Cmcm", "property": "electronic permittivity and Born charges", "method": {"name": "HSE06 perturbation theory, with the ions held, on the structure from r²SCAN+rVV10", "program": "dft", "known_error": "In our tests of HSE06 on 19 crystals without moments, the electronic permittivity was typically 2% from the measured one, and at worst 35% too low."}, "notes": ["The indices and the reflectance, at normal incidence, hold well below the gap and above the vibrations, and the polarisability is by Clausius and Mossotti's relation. A single permittivity is a mean over directions, and the single index and the reflectance follow from the mean electronic permittivity. The principal indices are listed lowest first, and the birefringence is their spread.", "Tensors have x along a and y in the plane of a and b, and a Born tensor is that of the atom at its site's listed position, with a row for each direction of the field."], "caution": "Some of these results are doubtful; see the notes after them.", "values": {"electronic_permittivity": 16.9, "refractive_index": 4.11, "principal_refractive_indices": [3.044, 4.501, 4.587], "birefringence": 1.543, "reflectance_below_the_gap": 0.37, "electronic_polarisability_Å3_per_formula_unit": 8.05, "electronic_permittivity_tensor": [[20.3, 0, 0], [0, 9.26, 0], [0, 0, 21.0]], "born_charges_e": [{"site": "Ge", "mean": 4.55, "tensor": [[5.62, 0, 0], [0, 2.3, 0], [0, 0, 5.73]]}, {"site": "S", "mean": -4.55, "tensor": [[-5.62, 0, 0], [0, -2.3, 0], [0, 0, -5.73]]}]}, "measured": ["Measured on GeS (Pnma): electronic permittivity 14.8 (along c).", "Measured on GeS (Pnma): refractive index 3.48 (at 589 nm).", "Measured on GeS (Pnma): refractive index 3.267 (at 589 nm)."], "structure": {"cell": {"a": 3.854, "b": 10.839, "c": 3.841}, "sites": [["Ge", "4c", 0, 0.1351, 0.25], ["S", "4c", 0, 0.3523, 0.25]], "relaxed_in": "r²SCAN+rVV10", "starting_structure": "a calculated one from the Alexandria database"}, "ground_state": {"method": "r²SCAN+rVV10", "program": "dft", "energy_above_hull_meV_per_atom": 88, "magnetic_order": "none"}, "notes_on_the_results": {"notes": ["Light that passes straight through the layers has indices of 4.501 and 4.587, which differ by 0.085.", "Where the gap without exact exchange is narrow or closed, as it is here, HSE06's electronic permittivity can be far off.", "The structure's stability wasn't tested in HSE06. In r²SCAN+rVV10 a vibration at Γ is imaginary, at 157i cm⁻¹.", "The remaining notes are on the crystal's structure and ground state.", "Another structure of this formula, a measured one (COD 2107064) in space group Pnma, lies 68 meV per atom below the crystal.", "At its size, the gap in r²SCAN+rVV10 is typically 20 to 40% too narrow, by our tests, and can be under half the real one."]}, "run_times": {"this_property": ["HSE06 single point (4 atoms, 120 k-points): 16 s on 16 vCPUs (Intel Xeon).", "HSE06 DFPT permittivity and Born charges with their ground state (4 atoms, 120 k-points, 2,520-point k-mesh for the field's response in a reduced basis, 3,024-point k-mesh for the sum of the electric susceptibility, 48-point k-mesh for the exact exchange in that response): 20 min on 32 vCPUs (AMD EPYC).", "Together these used 11 vCPU-hours."]}}